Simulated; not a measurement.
{"formula": "CuMnCr4S8", "space_group": "F-43m", "property": "orbital make-up of the electronic states", "method": {"name": "r²SCAN, with Löwdin's projections of the states", "program": "our DFT code", "known_error": "In our tests on 61 crystals, our DFT code and VASP agreed within 0.05 eV on a centre and 1 point on a share nine times in ten, but another choice of orbitals often changes a share by 10 to 60% of itself, and typically moves a centre by 0.1 eV, or by 0.3 for an early metal's d and 0.7 for a metal's p."}, "notes": ["Our DFT code projects the states on free atoms' orbitals, made orthogonal by Löwdin's method, and our own script averages over energy, so counts and shares are approximate.", "A shell's centre is the mean energy of the middle 80% of its filled states, over all its element's atoms, and its marks are the means around their 10% and 90% points. Its count includes its share of the bonds, so a formally empty shell has one too.", "Energies are from the Fermi level, and states are counted down to −12 eV, or −17 for Cr 3d and S 3p. A shell may have gaps between its marks, so its centre is a mean and needn't be a level. Weight in a distant band can pull a mark far out, and the centre too.", "Densities of states are of both spins, and are converged to about 5%, except beside narrow peaks and in dips. Those at the Fermi level are averaged over about 0.1 eV, so beside a steep edge they take in its tail.", "The rest of the states lies in shells that aren't named, such as most elements' outer s, or in no orbital, as between the atoms. Most metals' empty p shells aren't projected on, so their neighbours' counts and shares take in part of that weight.", "The remaining notes are on the crystal's structure and ground state.", "Without a U, r²SCAN can turn an insulating sulfide or selenide with moments into a metal, as r²SCAN did GaV₄S₈ in our tests, though most such metals had no gap in HSE06 either.", "r²SCAN can give a metal moments that are too large, or that the real one lacks, and can choose the wrong order."], "caution": "The crystal's structure or ground state is in some doubt; see the notes after the results.", "structure": {"cell": {"a": 9.978}, "sites": [["Cu", "4a", 0, 0, 0], ["Mn", "4c", 0.25, 0.25, 0.25], ["Cr", "16e", 0.6271, 0.6271, 0.6271], ["S", "16e", 0.3854, 0.3854, 0.3854], ["S", "16e", 0.8673, 0.8673, 0.8673]], "relaxed_in": "r²SCAN", "starting_structure": "a calculated one, made by putting other elements into a structure from the Materials Project or the Crystallography Open Database and relaxing it with the learned potential PET-OMat"}, "values": {"filled_shells": {"Cu 3d": {"electrons_per_atom": 9.6, "centre_eV": -2.03, "lower_mark_eV": -3.8, "upper_mark_eV": -0.8}, "Mn 3d": {"electrons_per_atom": 5.2, "centre_eV": -3.25, "lower_mark_eV": -4.8, "upper_mark_eV": -1.4}, "Cr 3d": {"electrons_per_atom": 4.7, "centre_eV": -2.35, "lower_mark_eV": -5.6, "upper_mark_eV": -0.8}, "S 3p": {"electrons_per_atom": 4.7, "centre_eV": -3.38, "lower_mark_eV": -5.3, "upper_mark_eV": -1.1}}, "states_at_the_fermi_level_per_eV_per_atom": 0.34, "mean_states_per_eV_per_atom_in_ranges_from_the_fermi_level": {"−1.5 to 0 eV": 0.78, "−0.3 to 0 eV": 0.28, "0 to 0.3 eV": 0.24, "0 to 1.5 eV": 0.066}, "shares_at_the_fermi_level_percent": {"S 3p": 57, "Cr 3d": 23, "Cu 3d": 11, "Mn 3d": 5, "the rest": 4}, "states_at_the_fermi_level_per_eV_per_atom_of_its_element": {"Cu 3d": 0.54, "Mn 3d": 0.23, "Cr 3d": 0.27, "S 3p": 0.34}}, "ground_state": {"method": "r²SCAN", "program": "our DFT code", "energy_above_hull_meV_per_atom": 5, "magnetic_order": "ferromagnetic"}, "notes_on_the_results": {"notes": ["Within 1.5 eV of the Fermi level the density of states, per eV and atom and averaged over about 0.1 eV, is highest (1.46) at −1.35 eV. Unaveraged, it is under 0.002, as in a gap or a very light band, from about +0.33 to +1.23 eV.", "The remaining notes are on the crystal's structure and ground state.", "The Mn ions lie on a symmetry axis and, by a rough count from the net moment, may have their d level partly filled, and no run started from a Jahn–Teller distortion that alternates from ion to ion. So r²SCAN could have missed a gap that needs such a distortion, or an order of the orbitals or charges.", "The ground state's Fermi level lies about 0.3 eV below a gap of about 0.9 eV, with 1 hole between them for every 14 atoms."]}, "run_times": {"this_property": ["Our DFT code, r²SCAN single point with density of states (14 atoms, 6×6×6 k-mesh, 12×12×12 k-mesh for the density of states, spin-polarised): 93 s on 16 vCPUs (AMD EPYC)."]}}